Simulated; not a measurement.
{"formula": "YIn(PO4)2", "space_group": "I-4m2", "property": "Seebeck coefficient against doping and temperature", "of": {"carriers": "holes"}, "method": {"name": "Boltzmann equation at a constant relaxation time, on HSE06's bands with spin–orbit coupling, as our own script fitted them to its levels and r²SCAN's", "program": "The DFT code and BoltzTraP2 26.3.1", "known_error": "In our only tests with gaps over 1 eV in r²SCAN, on three oxides and TiCoSb, whose gaps reach 2.2 eV, it fell short of all 14 measured coefficients, typically by a third."}, "notes": ["BoltzTraP2 interpolated the bands from 95 k-points that symmetry leaves distinct, and misses further points near the edges by about 1 meV.", "Each mass is that of one parabolic band with as many holes and the same conductivity or Seebeck coefficient.", "The values without an axis are for grains of all orientations side by side.", "While one sign of carrier conducts, the coefficient depends on how the relaxation time changes with energy, and not on its length. The second set of values has scattering in proportion to the density of states, which in doped crystals missed measurements by more, nearly always falling short, and sometimes had the wrong sign.", "Doping only moves the Fermi level in the static crystal's bands, which is crude at 10²¹ per cm³. Phonon drag and polarons are left out, and whether the crystal can be so doped or so heated isn't calculated.", "The remaining notes are on the crystal's structure and ground state.", "The gap in r²SCAN is typically 20 to 30% too narrow, by our tests."], "caution": "Some of these results are doubtful; see the notes after them.", "values": {"net_doping_per_cm3": [1e+18, 1e+19, 1e+20, 1e+21], "seebeck_coefficient_microvolt_per_K": {"300 K": [675, 478, 284, 127], "600 K": [795, 597, 400, 218], "900 K": [855, 657, 459, 267]}, "seebeck_coefficient_with_scattering_by_density_of_states_microvolt_per_K": {"300 K": [616, 418, 224, 60], "600 K": [710, 512, 315, 134], "900 K": [774, 576, 379, 190]}, "seebeck_coefficient_by_axis_microvolt_per_K": {"a": {"300 K": [667, 469, 275, 117], "600 K": [782, 584, 388, 206], "900 K": [845, 647, 449, 258]}, "c": {"300 K": [733, 535, 340, 172], "600 K": [847, 649, 451, 258], "900 K": [889, 690, 492, 294]}}, "conductivity_over_relaxation_time_1e18_per_ohm_m_s": {"300 K": [0.0093, 0.093, 0.92, 8.4], "600 K": [0.0081, 0.081, 0.8, 7.7], "900 K": [0.0071, 0.07, 0.7, 6.8]}, "conductivity_over_relaxation_time_by_axis_1e18_per_ohm_m_s": {"a": {"300 K": [0.012, 0.12, 1.2, 10], "600 K": [0.0097, 0.097, 0.96, 8.9], "900 K": [0.008, 0.08, 0.8, 7.6]}, "c": {"300 K": [0.0034, 0.034, 0.36, 4.6], "600 K": [0.0048, 0.048, 0.48, 5.2], "900 K": [0.0051, 0.051, 0.51, 5.2]}}, "fermi_level_below_the_valence_band_top_eV": {"300 K": [-0.14, -0.08, -0.02, 0.07], "600 K": [-0.34, -0.22, -0.1, 0.03], "900 K": [-0.57, -0.4, -0.22, -0.03]}, "conductivity_mass_in_electron_masses": {"300 K": [3.0, 3.0, 3.1, 3.3], "600 K": [3.5, 3.5, 3.5, 3.7], "900 K": [4.0, 4.0, 4.0, 4.1]}, "seebeck_mass_in_electron_masses": {"300 K": [4.1, 4.1, 4.1, 4.9], "600 K": [5.2, 5.2, 5.2, 5.6], "900 K": [5.5, 5.5, 5.5, 5.6]}, "highest_power_factor_over_relaxation_time_1e10_W_per_m_K2_s": {"300 K": 14, "600 K": 37, "900 K": 49}, "doping_at_that_power_factor_per_cm3": {"300 K": 1e+21, "600 K": 1e+21, "900 K": 1e+21}, "seebeck_coefficient_at_that_power_factor_microvolt_per_K": {"300 K": 127, "600 K": 218, "900 K": 267}, "gap_of_these_bands_eV": 5.29}, "structure": {"cell": {"a": 6.817, "c": 5.949}, "sites": [["Y", "2a", 0, 0, 0], ["In", "2c", 0, 0.5, 0.25], ["P", "2b", 0, 0, 0.5], ["P", "2d", 0, 0.5, 0.75], ["O", "8i", 0.1774, 0, 0.6614], ["O", "8i", 0.3258, 0, 0.085]], "relaxed_in": "r²SCAN", "starting_structure": "a calculated one, made by putting other elements into a structure from the Materials Project or the Crystallography Open Database and relaxing it with the learned potential PET-OMat"}, "ground_state": {"method": "r²SCAN", "program": "dft", "energy_above_hull_meV_per_atom": 28, "magnetic_order": "none"}, "notes_on_the_results": {"notes": ["The bands are r²SCAN's, corrected by a fit to HSE06's own levels at 54 k-points. Near the edges the fit misses a point that is left out of it by about 1 meV, on average.", "The bands have a gap of 5.29 eV, against a gap of 4.14 eV in r²SCAN with spin–orbit coupling.", "Within 0.3 eV of their top, the valence bands have maxima at Γ (one valley), at a point near k = (0, 0, 0.36) (2 valleys, 0.16 eV lower) and at a point near k = (0, 0, 0.38) (2 valleys, 0.18 eV lower). Here k is in the reciprocal axes of the conventional cell. Valleys with a barrier of under 15 meV between them count as one.", "The highest power factor is sought among the dopings of 10¹⁷ to 10²¹ per cm³ that give the coefficient the carriers' own sign, and leave the Fermi level within 0.5 eV of the gap. At 300, 600 and 900 K it is still rising at one of those limits."]}, "run_times": {"this_property": ["r²SCAN+SOC single point with band energies, 3 runs (12 atoms, 4×4×4 k-mesh): from 6 s (bands at 19 k-points) to 10 s (bands at 65 k-points) on 16 vCPUs (AMD EPYC), summing to 24 s.", "r²SCAN+SOC single point with band energies, 2 runs (12 atoms, 4×4×4 k-mesh): 15 s (bands at 3 k-points) and 18 s (bands at 9 k-points) on 4 vCPUs (Intel Xeon).", "Gaussian-process model of a hybrid's correction to the bands, 3 runs: 1 to 2 s each on 4 vCPUs, summing to 5 s.", "HSE06+SOC single point with band energies, 2 runs (12 atoms, 32 k-points, light settings): 63 s (bands at 20 k-points) and 64 s (bands at 25 k-points) on 16 vCPUs (AMD EPYC).", "BoltzTraP2, band interpolation and Boltzmann transport (12 atoms, 14 bands, 95 irreducible k-points): 10 s on 4 vCPUs (AMD EPYC).", "BoltzTraP2, band interpolation and search for valleys (12 atoms, 14 bands, 95 irreducible k-points): 3 s on 4 vCPUs (AMD EPYC).", "Together these used 44 vCPU-minutes."]}}